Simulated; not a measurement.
{"formula": "Ni8PtP2", "space_group": "Cm", "property": "plasma frequency and Fermi velocity", "method": {"name": "r²SCAN", "program": "The DFT code and BoltzTraP2 26.3.1", "known_error": "In our tests on 28 metals, its plasma frequencies missed the measured ones by 13% in the median and were mostly too high, most of all in the magnets Fe and FeSn, at 1.7 and 2.6 times the measured."}, "notes": ["BoltzTraP2 interpolated the bands from 3631 irreducible k-points. The sums over the Fermi surface are at 300 K, without spin–orbit coupling. The plasma frequency is Drude's, unscreened. All electrons are taken to have one mean free path λ, which isn't calculated. Correlations that make electrons heavier are left out."], "structure": {"cell": {"a": 6.031, "b": 11.584, "c": 4.254, "beta": 123.49}, "sites": [["Ni", "2a", 0, 0, 0], ["Ni", "2a", 0.2155, 0, 0.6766], ["Ni", "4b", 0.0916, 0.3844, 0.7249], ["Ni", "4b", 0.4004, 0.1955, 0.0711], ["Ni", "4b", 0.4208, 0.3168, 0.5808], ["Pt", "2a", 0.6755, 0, 0.2823], ["P", "4b", 0.1694, 0.1578, 0.3407]], "relaxed_in": "r²SCAN", "starting_structure": "a calculated one from the Alexandria database"}, "values": {"plasma_frequency_eV": 2.62, "rms_fermi_velocity_1e5_m_per_s": 1.99, "resistivity_times_mean_free_path_1e-16_ohm_m2": 15.3, "lowest_plasma_frequency_eV": 2.09, "highest_plasma_frequency_eV": 3.36, "resistivity_times_mean_free_path_along_best_axis_1e-16_ohm_m2": 9.65, "resistivity_times_mean_free_path_along_worst_axis_1e-16_ohm_m2": 22.9}, "ground_state": {"method": "r²SCAN", "program": "dft", "energy_above_hull_meV_per_atom": 107, "magnetic_order": "none"}, "notes_on_the_results": {"notes": ["The plasma frequency is 3.36 eV at 7° from c, 2.23 along b and 2.09 at 7° from the normal to the bc plane, with a root mean square of 2.62. On their own k-mesh, these sums have 0.75 states per eV and atom at the Fermi level.", "The resistivity times λ is 9.65 × 10⁻¹⁶ Ω m² at 7° from c, 20.3 along b and 22.9 at 7° from the normal to the bc plane, with a harmonic mean of 15.3."]}, "run_times": {"this_property": ["r²SCAN single point with band energies, 11 runs (11 atoms, 360 k-points): from 24 s (bands at 195 k-points) to 98 s (bands at 908 k-points) on 16 vCPUs, summing to 7.6 min.", "BoltzTraP2, band interpolation and Boltzmann transport, 3 runs (11 atoms, 9 bands): from 5 s (195 irreducible k-points) to 11 s (1,274 irreducible k-points) on 4 vCPUs (AMD EPYC), summing to 22 s.", "BoltzTraP2, band interpolation and Boltzmann transport (11 atoms, 9 bands, 3,631 irreducible k-points): 52 s on 32 vCPUs (AMD EPYC).", "Together these used 2.5 vCPU-hours."]}}